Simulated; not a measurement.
{"formula": "La5AgSn2", "space_group": "I4/mmm", "property": "magnetic ground state among collinear orders", "method": {"name": "r²SCAN", "program": "dft", "known_error": "On metals with no moment on V to Ni or in an f shell in our tests, it told rightly whether a magnet has a net moment or is an antiferromagnet in 4 of 7, gave moments to 7 of 18 that have no magnetic order, and made weak magnets' moments several times too large. Its competing phases and elements may have used any of our builds. Put on one zero, their energies agreed within 0.13 meV per atom in nine of ten, but about one magnetic run in fifty ended in another state."}, "notes": ["The values leave out spin–orbit coupling."], "caution": "Some of these results are doubtful; see the notes after them.", "structure": {"cell": {"a": 7.282, "c": 9.237}, "sites": [["La", "2a", 0, 0, 0], ["La", "8f", 0.25, 0.25, 0.25], ["Ag", "2b", 0, 0, 0.5], ["Sn", "4c", 0, 0.5, 0]], "relaxed_in": "r²SCAN", "starting_structure": "a calculated one from the Alexandria database"}, "values": {"magnetic_order": "none", "kind_of_order_is_decided_in_this_method": true, "net_moment_μB_per_formula_unit": 0.0, "list_of_orders": [{"order": "parallel spins (0.2 μB on only half of the La)", "energy_meV_per_magnetic_atom": -1.2}, {"order": "parallel spins", "energy_meV_per_magnetic_atom": -1.1}, {"order": "no moments", "energy_meV_per_magnetic_atom": 0}]}, "ground_state": {"method": "r²SCAN", "program": "dft", "energy_above_hull_meV_per_atom": 116}, "notes_on_the_results": {"notes": ["By their coarse meshes of k-points, the list's energies can be several meV off.", "This is the lowest state found from ten collinear starts. The list's distances and energies, per magnetic atom, are from rougher runs with fewer k-points, on the structure relaxed from parallel spins. The differences below zero are too small for those runs to tell, and the lowest had no final run. The atoms that count as magnetic here are 9/10 of the La."]}}